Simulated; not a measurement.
{"material": "amorphous SiO₂/largely crystalline HfO₂ with an oxide layer of 50% La and 50% Y", "family": "dipole layers between amorphous silica and largely crystalline hafnia", "design": {"dopant": "Y", "codopant": "La", "share": 50}, "added_cations_1e14_per_cm2": {"La": 3.63, "Y": 3.63}, "method": "Learned potentials made this structure. NEP89 quenched the two films, and PET-MAD relaxed them, and then, with every mass set to 25 u, melted the middle of the stack at 5000 K, held it at 3200 K for 4.5 ps, cooled it to 1400 K in 9 ps and then to 100 K, and relaxed it. r²SCAN at 500 eV (PAW, Γ point, dipole correction) then relaxed it for up to 12 steps, towards 0.12 eV/Å. Atoms tagged 0 stayed where the potentials put them, and those tagged 2 moved as one body. The undoped stacks' and crystalline oxides' values were calculated beforehand in the DFT code, with the same PAW files. A threshold shift is the vacuum step of a blank, which is the same stack with a layer of HfO₂, less this stack's.", "check_against_measurements": "This method missed its check: for six elements, differences between mean shifts were 0.32 V off, where 0.25 was allowed and predicting no change gives 0.44. That supports a large change's direction, and not its size. The other quantities are unchecked. Measured with Y alone, in other stacks: −0.14 V for 0.1 nm of its oxide, and −0.22 V for 0.7 nm (Zheng et al., IEEE Transactions on Electron Devices, 2022).", "limits": "There is no silicon channel, gate metal or fixed charge, and the layer was put at the interface by hand. The potentials have no explicit long-range electrostatics. PET-MAD's energies favour large dipoles more than r²SCAN's do, so it probably exaggerates differences between layers. The slab's free faces can set its gap. The melt's height is fixed by an assumed volume for each oxide, which the added thickness mostly repeats.", "note": "This is one small glass. Its step scatters from glass to glass by 0.6 to 1.2 V, depending on the layer, so only the mean of many is a prediction. A state's shares are as the DFT code divides it among the atoms, and another division would give other shares.", "zero_of_the_shifts": "The blank only adds HfO₂ to HfO₂, which should shift nothing, yet its vacuum step lies 0.26 ± 0.05 V from that of the stack with no layer, for an unknown cause. So the zero of these shifts is unsure by about that much, and those from the blank were mostly more negative than the measured ones.", "threshold_shift_of_all_cells_V": {"mean": -0.47, "standard_error": 0.073, "cells": 127, "mean_from_the_stack_with_no_layer": -0.209}, "r2SCAN": {"vacuum_step_hafnia_less_silica_eV": -1.374, "slab_gap_eV": 4.032, "highest_filled_state_shares": {"O": 0.94, "Si": 0.01, "Hf": 0.01, "Y": 0.02, "La": 0.01}, "lowest_empty_state_shares": {"O": 0.53, "Si": 0.01, "Hf": 0.24, "Y": 0.17, "La": 0.06}, "threshold_shift_V": 0.271, "largest_force_left_eV_per_angstrom": 0.109, "dopants": {"La": {"effective_coordination_number": 5.73, "oxygen_bond_angstrom": 2.426, "share_of_its_oxygens_on_Si": 0.44, "share_of_its_oxygens_on_Hf": 0.44}, "Y": {"effective_coordination_number": 4.5, "oxygen_bond_angstrom": 2.189, "share_of_its_oxygens_on_Si": 0.44, "share_of_its_oxygens_on_Hf": 0.44}}, "Si_O_Si_bridges": 42, "oxygens_on_one_Si": 12, "O_O_bonds": 0}, "structure_from_the_learned_potentials": {"cell_angstrom": [10.5, 10.5, 29.0], "elements": "O Si O Si O O Si Si O Si O Si O O O O Si O O O O Si Si O O O Si O O O O O Si O O O O Si O O O O Si O O Si Si Si O O O Si O O Si O O O O O O Si Si O O O O O Si Si Si Si O O O O O Hf O Hf O Hf O O O O Hf O O O Hf O O O Hf Hf O O O O O Hf O O O Hf O O O O O Hf Hf Hf Hf Hf Hf O O Hf O O O O Hf Hf O Hf O O Hf O Hf O O O O Hf Hf Hf O O O O O O O Y O La Y O Y Y La O O O La La O O O O", "tags": "11000111100000111010100001100110101010001001010000001100100111111111110012121112111122121221121111122122122212211212212221221212222211112212121111111111111111111111", "positions_angstrom": [[1.985, 5.007, 16.315], [5.25, 9.812, 14.269], [5.775, 4.204, 5.452], [0.482, 7.724, 6.095], [7.397, 4.171, 7.462], [3.786, 3.209, 12.27], [6.714, 1.205, 10.494], [4.629, 9.775, 11.14], [9.544, 2.73, 13.05], [7.151, 4.893, 6.015], [1.87, 5.605, 8.331], [2.647, 4.184, 8.341], [4.549, 8.046, 6.353], [10.038, 4.964, 7.327], [7.109, 10.343, 9.71], [6.838, 2.487, 9.522], [5.934, 7.086, 9.822], [0.224, 9.252, 5.551], [7.518, 7.668, 9.652], [6.677, 8.81, 7.466], [7.558, 1.64, 11.807], [1.114, 0.074, 6.004], [10.056, 5.0, 5.696], [2.691, 8.866, 8.256], [0.391, 0.531, 7.372], [2.884, 3.681, 9.833], [2.553, 3.719, 11.41], [0.072, 7.45, 7.671], [1.223, 1.496, 5.222], [10.158, 5.86, 9.784], [0.289, 0.445, 12.261], [8.544, 4.627, 5.191], [2.266, 8.816, 9.847], [0.797, 4.043, 5.215], [1.246, 2.774, 11.612], [3.434, 2.932, 5.506], [0.719, 9.265, 10.078], [5.918, 7.465, 6.984], [4.088, 4.281, 7.606], [10.306, 6.548, 5.213], [2.534, 7.439, 10.676], [8.363, 1.619, 7.557], [0.286, 5.98, 8.351], [9.056, 9.331, 11.496], [2.669, 10.062, 6.057], [6.665, 5.743, 12.51], [9.507, 0.617, 8.179], [7.537, 9.067, 8.812], [5.611, 6.534, 8.276], [2.092, 7.518, 6.043], [8.942, 9.605, 8.284], [4.738, 3.371, 6.409], [6.836, 9.616, 14.555], [9.81, 0.944, 9.777], [7.131, 2.637, 7.946], [1.788, 3.089, 7.469], [5.953, 6.014, 10.998], [5.706, 2.26, 7.18], [6.842, 6.506, 6.047], [7.107, 2.766, 14.132], [5.229, 0.766, 10.938], [10.211, 10.282, 10.864], [2.023, 6.773, 12.13], [2.817, 7.169, 13.498], [2.097, 5.188, 11.897], [4.77, 9.476, 12.722], [5.177, 8.483, 10.25], [3.092, 9.943, 10.685], [0.492, 2.018, 12.799], [7.957, 2.923, 12.772], [1.808, 2.898, 5.831], [3.081, 8.616, 6.691], [5.581, 0.151, 20.151], [2.018, 8.947, 23.805], [9.019, 2.647, 19.94], [5.518, 8.944, 23.801], [4.38, 7.829, 17.918], [0.331, 6.814, 19.689], [9.056, 7.899, 20.024], [3.769, 2.547, 23.367], [3.806, 5.378, 18.218], [3.687, 1.497, 19.577], [1.941, 2.684, 19.761], [4.99, 0.871, 14.682], [3.771, 4.017, 21.976], [7.271, 4.015, 21.985], [5.511, 4.118, 18.228], [2.027, 6.504, 23.749], [2.101, 7.907, 19.51], [0.268, 4.02, 21.988], [7.268, 2.542, 23.372], [0.047, 8.13, 17.981], [3.833, 10.424, 18.254], [9.018, 6.503, 23.756], [3.842, 6.785, 19.655], [0.307, 1.513, 19.679], [1.911, 0.005, 16.247], [1.289, 1.869, 14.177], [1.962, 5.403, 20.034], [2.022, 3.695, 23.797], [7.272, 1.29, 21.785], [5.579, 9.271, 18.612], [3.777, 6.545, 21.791], [0.261, 1.294, 21.79], [2.184, 7.93, 16.45], [5.521, 5.134, 22.273], [0.266, 9.265, 21.991], [7.271, 6.543, 21.794], [7.348, 5.33, 18.187], [3.767, 9.265, 21.984], [9.016, 3.694, 23.805], [8.982, 4.105, 18.569], [2.088, 4.198, 18.214], [3.77, 7.796, 23.378], [1.987, 9.405, 17.936], [0.268, 7.798, 23.384], [9.018, 5.135, 22.281], [1.943, 0.158, 20.033], [5.52, 1.251, 23.737], [7.269, 7.795, 23.381], [3.767, 1.29, 21.785], [8.97, 0.12, 20.136], [7.271, 9.262, 21.987], [5.52, 6.501, 23.75], [8.975, 9.307, 18.594], [0.267, 2.547, 23.375], [5.51, 2.615, 19.697], [5.52, 10.379, 22.268], [0.271, 6.546, 21.799], [9.016, 8.946, 23.809], [2.017, 10.382, 22.274], [5.516, 3.693, 23.798], [7.272, 6.715, 19.7], [9.15, 0.483, 15.263], [7.407, 2.809, 17.914], [9.011, 5.372, 20.173], [2.017, 1.255, 23.742], [9.017, 10.382, 22.275], [7.235, 1.531, 19.659], [2.022, 5.136, 22.275], [7.243, 0.135, 18.105], [9.015, 1.252, 23.748], [0.049, 5.481, 18.134], [5.561, 5.393, 20.067], [0.108, 0.176, 18.111], [7.613, 4.399, 12.168], [7.316, 8.146, 18.167], [0.502, 6.7, 16.253], [5.57, 7.95, 20.12], [4.689, 3.266, 14.248], [8.814, 9.232, 13.8], [5.295, 4.368, 16.269], [9.288, 7.101, 11.192], [0.387, 1.448, 16.116], [4.1, 6.525, 15.827], [10.339, 8.261, 14.889], [0.156, 2.909, 17.851], [5.575, 5.471, 13.64], [7.116, 1.247, 15.887], [2.038, 9.236, 14.322], [0.532, 7.348, 12.369], [4.358, 8.822, 15.152], [7.732, 6.962, 12.754], [3.661, 2.847, 17.974]]}, "structure_after_r2SCAN": {"cell_angstrom": [10.5, 10.5, 29.0], "elements": "O Si O Si O O Si Si O Si O Si O O O O Si O O O O Si Si O O O Si O O O O O Si O O O O Si O O O O Si O O Si Si Si O O O Si O O Si O O O O O O Si Si O O O O O Si Si Si Si O O O O O Hf O Hf O Hf O O O O Hf O O O Hf O O O Hf Hf O O O O O Hf O O O Hf O O O O O Hf Hf Hf Hf Hf Hf O O Hf O O O O Hf Hf O Hf O O Hf O Hf O O O O Hf Hf Hf O O O O O O O Y O La Y O Y Y La O O O La La O O O O", "tags": "11000111100000111010100001100110101010001001010000001100100111111111110012121112111122121221121111122122122212211212212221221212222211112212121111111111111111111111", "positions_angstrom": [[1.929, 4.857, 16.125], [5.215, 9.734, 14.226], [5.775, 4.204, 5.452], [0.482, 7.724, 6.095], [7.397, 4.171, 7.462], [3.694, 3.141, 12.216], [6.668, 1.195, 10.462], [4.599, 9.763, 11.096], [9.513, 2.733, 12.944], [7.151, 4.893, 6.015], [1.87, 5.605, 8.331], [2.647, 4.184, 8.341], [4.549, 8.046, 6.353], [10.038, 4.964, 7.327], [7.094, 10.343, 9.691], [6.824, 2.491, 9.518], [5.922, 7.093, 9.806], [0.224, 9.252, 5.551], [7.508, 7.665, 9.651], [6.677, 8.81, 7.466], [7.502, 1.586, 11.791], [1.114, 0.074, 6.004], [10.056, 5.0, 5.696], [2.691, 8.866, 8.256], [0.391, 0.531, 7.372], [2.895, 3.641, 9.804], [2.471, 3.64, 11.348], [0.072, 7.45, 7.671], [1.223, 1.496, 5.222], [10.149, 5.831, 9.777], [0.22, 0.374, 12.245], [8.544, 4.627, 5.191], [2.244, 8.773, 9.825], [0.797, 4.043, 5.215], [1.185, 2.657, 11.476], [3.434, 2.932, 5.506], [0.702, 9.224, 10.045], [5.918, 7.465, 6.984], [4.088, 4.281, 7.606], [10.306, 6.548, 5.213], [2.532, 7.363, 10.59], [8.363, 1.619, 7.557], [0.286, 5.98, 8.351], [9.013, 9.26, 11.418], [2.669, 10.062, 6.057], [6.605, 5.699, 12.481], [9.507, 0.617, 8.179], [7.537, 9.067, 8.812], [5.611, 6.534, 8.276], [2.092, 7.518, 6.043], [8.942, 9.605, 8.284], [4.738, 3.371, 6.409], [6.797, 9.527, 14.497], [9.804, 0.924, 9.778], [7.131, 2.637, 7.946], [1.788, 3.089, 7.469], [5.908, 6.025, 10.98], [5.706, 2.26, 7.18], [6.842, 6.506, 6.047], [7.08, 2.757, 14.072], [5.163, 0.761, 10.851], [10.177, 10.22, 10.824], [1.995, 6.682, 12.018], [2.825, 7.02, 13.378], [1.936, 5.095, 11.806], [4.77, 9.453, 12.665], [5.157, 8.492, 10.198], [3.04, 9.886, 10.713], [0.44, 1.969, 12.709], [7.914, 2.896, 12.707], [1.808, 2.898, 5.831], [3.081, 8.616, 6.691], [5.521, -0.006, 19.948], [1.945, 8.795, 23.599], [8.956, 2.502, 19.757], [5.445, 8.793, 23.595], [4.242, 7.727, 17.742], [0.252, 6.665, 19.482], [8.981, 7.757, 19.82], [3.696, 2.395, 23.161], [3.741, 5.247, 18.031], [3.608, 1.351, 19.387], [1.864, 2.538, 19.567], [4.966, 0.788, 14.652], [3.698, 3.865, 21.77], [7.197, 3.864, 21.78], [5.44, 3.981, 18.082], [1.954, 6.352, 23.544], [2.014, 7.76, 19.324], [0.195, 3.868, 21.783], [7.195, 2.391, 23.166], [-0.023, 7.967, 17.778], [3.756, 10.294, 18.07], [8.945, 6.351, 23.551], [3.759, 6.653, 19.463], [0.241, 1.359, 19.484], [1.872, -0.144, 16.052], [1.271, 1.89, 14.068], [1.891, 5.259, 19.836], [1.949, 3.544, 23.591], [7.199, 1.138, 21.58], [5.504, 9.129, 18.408], [3.704, 6.393, 21.585], [0.188, 1.142, 21.585], [2.094, 7.764, 16.235], [5.448, 4.982, 22.068], [0.193, 9.113, 21.786], [7.198, 6.391, 21.589], [7.276, 5.18, 18.012], [3.694, 9.113, 21.779], [8.943, 3.542, 23.599], [8.922, 3.958, 18.391], [2.025, 4.069, 18.024], [3.697, 7.644, 23.172], [1.941, 9.232, 17.726], [0.195, 7.646, 23.179], [8.945, 4.983, 22.075], [1.874, 0.013, 19.852], [5.447, 1.099, 23.531], [7.196, 7.643, 23.175], [3.694, 1.138, 21.58], [8.902, -0.033, 19.928], [7.198, 9.11, 21.781], [5.447, 6.349, 23.545], [8.912, 9.15, 18.389], [0.194, 2.395, 23.169], [5.438, 2.455, 19.508], [5.446, 10.227, 22.062], [0.197, 6.394, 21.594], [8.943, 8.794, 23.603], [1.944, 10.23, 22.068], [5.443, 3.541, 23.592], [7.2, 6.577, 19.498], [9.125, 0.456, 15.083], [7.34, 2.666, 17.751], [8.952, 5.23, 19.973], [1.944, 1.103, 23.536], [8.944, 10.231, 22.069], [7.172, 1.373, 19.47], [1.948, 4.984, 22.069], [7.186, -0.014, 17.91], [8.942, 1.1, 23.542], [-0.013, 5.33, 17.932], [5.486, 5.248, 19.878], [0.066, 0.016, 17.919], [7.547, 4.362, 12.1], [7.239, 7.992, 17.964], [0.409, 6.54, 16.031], [5.497, 7.803, 19.91], [4.609, 3.132, 14.175], [8.762, 9.191, 13.711], [5.242, 4.212, 16.136], [9.244, 7.018, 11.192], [0.377, 1.334, 15.964], [4.042, 6.392, 15.644], [10.265, 8.184, 14.759], [0.087, 2.766, 17.673], [5.502, 5.406, 13.589], [7.102, 1.193, 15.774], [1.977, 9.085, 14.142], [0.548, 7.357, 12.282], [4.312, 8.722, 15.059], [7.69, 6.894, 12.758], [3.581, 2.707, 17.793]]}, "run_times": ["melt and quench of 2 cells with the learned potential PET-MAD, 64 runs (164 atoms): 2,555 to 6,030 s each on 4 vCPUs (AMD EPYC, Intel Xeon).", "r²SCAN relaxation, 128 runs (164 atoms): 91 to 1,056 s each on 16 vCPUs (AMD EPYC, Intel Xeon).", "HSE06 single point, 4 runs (164 atoms): 394 to 1,043 s each on 16 vCPUs (AMD EPYC, Intel Xeon)."]}